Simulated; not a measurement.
{"step": "Hf(N(CH3)2)4(NH2)* + H* → Hf(N(CH3)2)3(NH2)* + HN(CH3)2*", "face": "HfN(100)", "about": "Part of a network of reactions for the thermal atomic layer deposition of HfN on itself. The slab was cut from the crystal at rev-vdW-DF2's lattice (a = 4.529 Å), and is 6.9 Å thick, with its lowest 50% of atoms held and Hf and N outermost. In rev-vdW-DF2 it had the lowest surface energy of 6 endings with the film's own formula, of 6 low-index faces that aren't polar, each in its smallest cell. In rev-vdW-DF2's tests of this slab with Cl, CO and an adatom, a finer k-mesh than the energies' moved an energy of adsorption by up to 0.02 eV (1.1%), a wider cell (where the site was the same) by 0.01 eV (0.6%), and more held layers by 0.07 eV (3.0%), where the percentages are of those energies' mean size. Its low work function can bring the program's warning of density in the vacuum, but 7.5 Å more vacuum moved the energies of NH₃, NH₂ and Br by at most 0.001 eV (0.1% of their binding). Vibrations are taken on a rigid slab, so by the reduced mass the stretch of a bond to one of its N, other than H's, can be a quarter or more too low.", "method": "Plane-wave PAW DFT in our DFT code. rev-vdW-DF2 made the structures and vibrations, from starts that learned potentials proposed, and r²SCAN+rVV10, optB88-vdW and RPBE are single points on those structures. optB88-vdW is close kin to rev-vdW-DF2, so their agreement shows little, and RPBE has no dispersion, so it binds large fragments too weakly. A star marks what is adsorbed. Each fragment is alone in its cell on a clean face, where a film that grows is crowded and rough. Energies are electronic, with no zero-point energy unless they say so. The slab is Hf60N60, with its lowest 60 atoms held, in a cell of 1.54 nm² by 27.5 Å, with a dipole correction. Its k-mesh is 2×2 shifted for structures and 3×3 shifted for energies, which are extrapolated from a Gaussian smearing of 0.2 eV. Each energy had a search for lower electronic states. rev-vdW-DF2's also tested for a magnet, and the other methods have spin only where it found one. Wavenumbers are with the slab held still, so by the reduced mass the stretch of a bond to one of its atoms is too low, by up to about half where that atom is much the lighter. Reactants and products are each at their lowest found, and apart, from runs that aren't among those timed here. Atoms count as bonded within 1.22 times the sum of their covalent radii plus 0.1 Å, and hollows of different stacking aren't told apart.", "search": "The learned potential PET-MAD began 18 scans and 40 guesses with the bonds half made, and refined the lowest, which it also tried at 24 other places. Another learned potential climbed from 32 copies of the lowest tops. DFT tried 2 of the lowest paths, and a lower one may exist. Moves between sites and conformers are taken to be faster than the step. One calculator jumped between all these structures, which is the likely cause of any warning on its trajectory's energy.", "known_errors": ["Against 15 barriers of small molecules on Ru, Rh, Ir and NiAl, derived from measurements (three are those of functionals that match molecular beams, one of them RPBE), the mean absolute error was 0.41 eV (46% of the mean size) in rev-vdW-DF2, 0.50 (55%) in r²SCAN+rVV10, 0.35 (39%) in optB88-vdW and 0.16 (18%) in RPBE. On average rev-vdW-DF2 put the 7 from the gas 0.56 eV (77%) too low, the 5 splittings on the surface 0.29 eV (31%) too low and the 3 recombinations 0.28 eV (22%) too high. In rev-vdW-DF2, 29 differences between them of over 0.2 eV (0.87 on average) were 58% off, and 86% had the right sign. So rev-vdW-DF2 missed our pass mark (0.2 eV and 25%, with differences under 50% off and 85% right in sign). RPBE met it. Trends between faces are barely tested. No measured case had a halogen, a precursor or a large ligand, or was on Mo or a silicide.", "In all 26 whole reactions that were checked against tabulated enthalpies (of metal halides, carbonyls and RuO₄), all four methods put the way from the gaseous precursor to the film too far uphill, by a mean 1.6 to 1.9 eV a molecule (47% to 57% of the mean size). Their spread doesn't show this error, and how it's shared among the steps is unknown.", "A random 162 steps were searched again on PET-MAD alone, about three times as hard and from another seed. In rev-vdW-DF2 its top was over 0.1 eV lower (about 14% of a typical barrier) in 24, and that much higher in 11. Only 10 of the lower ones were converged saddles that lead to the products, and those were at most 0.5 eV lower.", "As a test of the program alone, VASP made r²SCAN+rVV10 single points on the same structures for 1099 steps of smaller fragments without spin. Its barriers differed from our DFT code's by a mean 0.004 eV (0.6% of their mean size), and by at most 0.03."], "outcome": "The top is a saddle that was converged on DFT's forces, with a negative curvature along its mode. DFT relaxations from its two sides gave the structures before and after it. Those could stop at 0.05 eV/Å, so either may be a shelf and no true minimum.", "top_above_the_reactants_eV": {"rev-vdW-DF2": 1.95, "r²SCAN+rVV10": 2.26, "optB88-vdW": 2.15, "RPBE": 1.99, "range": "0.31 eV, 15% of their mean size (0.31 eV without RPBE)"}, "reaction_energy_eV": {"rev-vdW-DF2": 0.04, "r²SCAN+rVV10": 0.33, "optB88-vdW": 0.19, "RPBE": -0.21, "range": "0.54 eV, 281% of their mean size (0.29 eV without RPBE)", "signs": "differ, but only by RPBE's"}, "rates": {"about": "By transition-state theory, at kT/h over the highest in free energy of the top and the two sides, with no tunnelling, diffusion or count of equivalent paths. Where two fragments meet, a constant is per site, and is to be multiplied by both coverages. The adsorbate's atoms vibrate harmonically on a rigid slab, with imaginary modes and those under 50 cm⁻¹ raised to that, which understates the entropy of what is loosely bound.", "°C": [200, 300, 400], "forward": {"rev-vdW-DF2_zero_point_change_to_the_top_eV": -0.01, "rev-vdW-DF2_prefactor_over_the_top_at_300_°C_per_s": "1.3e+13", "log10_rate_constant_per_s": {"rev-vdW-DF2": [-7.6, -3.9, -1.4], "r²SCAN+rVV10": [-10.9, -6.7, -3.7], "optB88-vdW": [-9.7, -5.7, -2.9], "RPBE": [-8.0, -4.3, -1.7], "range": [3.3, 2.8, 2.3], "range_without_RPBE": [3.3, 2.8, 2.3]}}, "backward": {"rev-vdW-DF2_zero_point_change_to_the_top_eV": -0.15, "rev-vdW-DF2_prefactor_over_the_top_at_300_°C_per_s": "1.2e+12", "log10_rate_constant_per_s": {"rev-vdW-DF2": [-6.7, -3.4, -1.1], "r²SCAN+rVV10": [-7.0, -3.6, -1.3], "optB88-vdW": [-7.2, -3.8, -1.4], "RPBE": [-9.8, -6.0, -3.3], "range": [3.1, 2.6, 2.2], "range_without_RPBE": [0.5, 0.4, 0.3]}}}, "in_rev-vdW-DF2": {"apart": {"Hf(N(CH3)2)4(NH2)*": "Hf to 4 Hf and 1 N; N to 1 Hf (×4)", "H*": "H to 1 Hf", "Hf(N(CH3)2)3(NH2)*": "Hf to 4 Hf and 1 N; N to 1 Hf (×3)", "HN(CH3)2*": "N to 1 Hf"}, "along_the_path": {"before": {"eV_against_the_top_on_the_structures_mesh": -0.35, "parting_Hf1–N6_Å": 2.42, "forming_N6–H41_Å": 2.58, "bonded": "Hf to 4 Hf and 1 N; N to 1 Hf (×4); H to 1 N"}, "top": {"eV_against_the_top_on_the_structures_mesh": 0.0, "parting_Hf1–N6_Å": 3.39, "forming_N6–H41_Å": 1.45, "bonded": "Hf to 4 Hf and 1 N; N to 1 Hf (×4); H to 1 Hf and 1 N"}, "after": {"eV_against_the_top_on_the_structures_mesh": -0.68, "parting_Hf1–N6_Å": 3.72, "forming_N6–H41_Å": 1.03, "bonded": "Hf to 4 Hf and 1 N; N to 1 Hf (×3)"}}, "at_the_top": {"bonds_to_the_slab_Å": {"Hf1–N(s)": [2.26], "Hf1–Hf(s)": [3.18, 3.21, 3.37, 3.37], "N6–Hf(s)": [2.39], "N24–Hf(s)": [2.32], "N33–Hf(s)": [2.34], "N38–Hf(s)": [2.27], "H41–N(s)": [1.2], "H41–Hf(s)": [2.17]}, "own_bonds_Å": {"C2–N6": 1.46, "N6–C7": 1.46, "Hf1–N15": 2.11, "C11–N15": 1.45, "N15–C16": 1.45, "Hf1–N24": 2.2, "C20–N24": 1.47, "N24–C25": 1.48, "Hf1–N33": 2.33, "C29–N33": 1.47, "N33–C34": 1.47, "Hf1–N38": 2.25}, "bader_charge_e": -0.75, "bader_charges_e": {"Hf1": 2.16, "C2": 0.32, "N6": -1.15, "C7": 0.29, "C11": 0.35, "N15": -1.16, "C16": 0.34, "C20": 0.29, "N24": -1.2, "C25": 0.3, "C29": 0.31, "N33": -1.22, "C34": 0.3, "N38": -1.32}, "work_function_eV": {"clean": 2.87, "with_it": 2.65}, "d_band_centre_of_the_bonded_atoms_when_clean_eV": 1.44, "largest_move_of_a_slab_atom_Å": 0.16, "wavenumbers_cm-1": "717i 53 65 69 77 80 91 107 114 127 130 144 156 166 173 181 197 202 205 218 227 234 236 249 253 261 264 275 287 295 333 336 343 345 382 414 426 427 466 480 487 509 523 524 608 672 896 901 904 945 1009 1013 1016 1038 1050 1060 1064 1066 1080 1088 1099 1109 1110 1115 1117 1121 1185 1187 1192 1211 1217 1358 1364 1364 1381 1383 1391 1396 1399 1409 1416 1419 1424 1428 1428 1433 1440 1442 1442 1446 1448 1450 1457 1458 1462 1472 1509 2728 2767 2811 2815 2823 2831 2839 2850 2854 2862 2866 2885 2889 2896 2900 2905 2906 2945 2959 3026 3034 3041 3066 3113 3349 3414", "structure_Å": "Hf1 0.00 0.00 2.36; C2 -1.42 -3.86 2.96; H3 -0.59 -4.35 2.41; H4 -1.01 -3.55 3.94; H5 -2.19 -4.64 3.16; N6 -1.97 -2.75 2.19; C7 -3.21 -2.34 2.84; H8 -3.70 -1.52 2.29; H9 -3.06 -2.01 3.88; H10 -3.94 -3.19 2.90; C11 -1.44 -0.14 5.25; H12 -1.58 -1.06 5.86; H13 -2.33 0.00 4.64; H14 -1.39 0.71 5.97; N15 -0.23 -0.21 4.45; C16 0.90 -0.33 5.35; H17 1.85 -0.34 4.81; H18 0.85 -1.26 5.97; H19 0.93 0.52 6.07; C20 2.22 2.18 2.93; H21 2.19 2.01 4.02; H22 2.58 3.22 2.76; H23 2.95 1.50 2.48; N24 0.89 2.01 2.30; C25 0.04 3.06 2.88; H26 -0.94 3.10 2.40; H27 -0.08 2.93 3.98; H28 0.52 4.06 2.73; C29 1.65 -2.57 2.91; H30 1.76 -2.57 4.02; H31 0.63 -2.86 2.66; H32 2.34 -3.36 2.52; N33 1.96 -1.26 2.33; C34 3.35 -0.97 2.73; H35 4.00 -1.83 2.49; H36 3.45 -0.78 3.82; H37 3.74 -0.07 2.22; N38 -2.08 0.84 2.28; H39 -2.82 0.18 2.54; H40 -2.24 1.66 2.87; H41 -2.42 -3.56 1.07; Hf(s) -1.34 -2.01 0.01; Hf(s) 0.96 1.87 -0.02; Hf(s) 1.76 -1.27 0.00; Hf(s) -2.17 1.08 0.02; N(s) -0.19 -0.08 0.11; N(s) -2.57 -4.03 -0.01"}}, "notes": ["Whatever has over nine atoms other than H is in a wider cell than the rest. Each energy is taken against its own cell's clean slab."], "run_times": ["a search for a fragment's poses with the learned potential PET-MAD (160 atoms): 1,890 s on 16 vCPUs (AMD EPYC).", "a search for a step's saddles with the learned potential PET-MAD (161 atoms): 5,203 s on 16 vCPUs (AMD EPYC).", "rev-vdW-DF2 search for a saddle and its ends in our DFT code, with the learned potential PET-MAD choosing the steps (161 atoms): 2,464 s on 16 vCPUs (AMD EPYC).", "rev-vdW-DF2 relaxation of a slab in our DFT code (120 atoms): 125 s on 16 vCPUs (AMD EPYC).", "a run of our DFT code that needed more memory, 2 runs (120 to 161 atoms): 327 to 345 s each on 16 vCPUs (AMD EPYC).", "rev-vdW-DF2 single point on a slab in our DFT code, with a search for lower electronic states, 2 runs (120 to 161 atoms): 1,102 to 1,618 s each on 32 vCPUs (Intel Xeon).", "r²SCAN+rVV10 single point on a slab in our DFT code, with a search for lower electronic states, 2 runs (120 to 161 atoms): 994 to 1,906 s each on 16 vCPUs (Intel Xeon).", "optB88-vdW single point on a slab in our DFT code, with a search for lower electronic states, 2 runs (120 to 161 atoms): 323 to 393 s each on 16 vCPUs (Intel Xeon).", "RPBE single point on a slab in our DFT code, with a search for lower electronic states, 2 runs (120 to 161 atoms): 226 to 398 s each on 16 vCPUs (Intel Xeon).", "rev-vdW-DF2 single point on a slab in our DFT code, with a search for lower electronic states (120 atoms): 122 s on 16 vCPUs (AMD EPYC).", "searches for saddles and their ends with a learned potential, and not DFT (161 atoms): 35 s on one shared H100.", "rev-vdW-DF2 force constants of an adsorbate by finite differences in our DFT code, 7 runs (161 atoms): 1,491 to 6,926 s each on 16 vCPUs (AMD EPYC, Intel Xeon)."]}